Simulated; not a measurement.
{"formula": "NaAuS", "space_group": "Ccce", "property": "effective masses", "method": {"name": "r²SCAN without spin–orbit coupling or phonons, as the bare bands' conductivity masses, averaged over each edge's carriers at 300 K", "program": "The DFT code and BoltzTraP2 26.3.1", "known_error": "In our tests against HSE06 with spin–orbit coupling, r²SCAN's mean masses were 8% off for the electrons of 12 semiconductors and 13% off for the holes of nine, which were mostly too light."}, "notes": ["A carrier's mass is the harmonic mean over directions.", "The distance to the next band is the least at one k-point, among the states within 0.1 eV of the edge.", "Spin–orbit coupling on its heavy atoms can change the masses markedly.", "Coordinates of k are in the reciprocal axes of the conventional cell.", "The remaining notes are on the crystal's structure and ground state.", "The gap in r²SCAN is typically 20 to 30% too narrow, by our tests."], "values": {"electron_mass_mₑ": 0.64, "electron_masses_by_direction_mₑ": {"along a": 0.48, "along b": 0.76, "along c": 0.79}, "electron_density_of_states_mass_mₑ": 0.69, "effective_density_of_conduction_states_at_300_K_per_cm3": 1.4e+19, "conduction_bottom_at": "Γ", "distance_to_the_next_conduction_band_eV": 0.13, "hole_mass_mₑ": 2.9, "hole_masses_by_direction_mₑ": {"along c": 1.8, "along b": 2.9, "along a": 9.4}, "hole_density_of_states_mass_mₑ": 4.6, "effective_density_of_valence_states_at_300_K_per_cm3": 2.5e+20, "valence_top_at": "near k = (0, 1, 0.42)", "distance_to_the_next_valence_band_eV": 0.0}, "structure": {"origin_choice": 2, "cell": {"a": 14.696, "b": 21.18, "c": 7.095}, "sites": [["Na", "8e", 0.247, 0.25, 0.25], ["Na", "8f", 0, 0.1369, 0.25], ["Na", "16i", 0.188, 0.065, 0.0859], ["Au", "8d", 0, 0, 0], ["Au", "8g", 0, 0.25, 0.5291], ["Au", "16i", 0.1223, 0.1268, 0.7199], ["S", "16i", 0.1293, 0.0607, 0.4609], ["S", "16i", 0.1295, 0.1878, 0.9912]], "relaxed_in": "r²SCAN", "starting_structure": "a calculated one from the Materials Project"}, "ground_state": {"method": "r²SCAN", "program": "dft", "energy_above_hull_meV_per_atom": 0, "magnetic_order": "none"}, "run_times": {"this_property": ["r²SCAN single point with band energies, 7 runs (48 atoms, 12 k-points): from 11 s (bands at 1 k-point) to 7.4 min (bands at 320 k-points) on 16 vCPUs, summing to 22 min.", "BoltzTraP2, band interpolation and Boltzmann transport (48 atoms, 12 bands, 349 irreducible k-points): 8 s on 4 vCPUs (AMD EPYC).", "Together these used 5.8 vCPU-hours."]}}